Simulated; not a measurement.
{"material": "In₀.₁₈₇₅Al₀.₈₁₂₅N/In₀.₀₆₂₅Ga₀.₉₃₇₅N on ZnO(0001)", "family": "junctions of wurtzite nitrides and oxides", "design": {"substrate": "ZnO", "face": "0001", "first": "In0.1875Al0.8125N", "second": "In0.0625Ga0.9375N"}, "junction": "In₀.₁₈₇₅Al₀.₈₁₂₅N/In₀.₀₆₂₅Ga₀.₉₃₇₅N on ZnO(0001)", "substrate": "ZnO", "face": "0001", "method": "VASP 6.6.1, with our DFT code for larger cells. Each layer is strained to the substrate's lattice and relaxed in r²SCAN+rVV10. Its band edges are HSE06's, plus the shift that spin–orbit coupling gives the valence edge in r²SCAN. In the second layer, the runs without and with the coupling were repeated with a tighter solver, and the shift is from those. A superlattice of the two, relaxed in r²SCAN, lines them up. An alloy's conduction edge is the centre of its lowest unfolded valley. For the first layer, our DFT code then relaxed the small cell and several random ones of 256 atoms in r²SCAN+rVV10, under the same strain, and calculated their levels in HSE06. The random cells' mean edges take the place of the small cell's. They are lined up with that cell by the mean potential at their atoms. The two programs' energies are matched at the small cell's highest filled and lowest empty levels, and our DFT code's unfolded weights are scaled to match VASP's in the small cell. The superlattice, the spin–orbit shift and the structures that are shown are the small cell's.", "check_against_measurements": {"summary": "Against ten measured wurtzite junctions, all with GaN or ZnO as one side, changes in the barrier for holes were worse than predicting none. That comes from ScAlN on GaN, which missed a second-hand value (Jin et al., 2020, as quoted by Lonergan et al., 2026) by 0.79 eV. Our DFT code gives the same barrier within 0.01, and the cause is unchecked. Scandium was left out of these rules after that was seen. The other nine missed by 0.07 on average, where their measured barriers average only 0.11 and none is over 0.25, so they miss the bar too. Of four barriers for electrons, two came out at about half the measured value, and one at over twice it. Larger barriers are unchecked, and the gaps weren't scored.", "properties": {"barrier for electrons": {"bar": "missed, with only four measured junctions against the six needed, which were 0.18 eV off on barriers that average 0.33", "least_change_taken_as_resolved": "0.35 eV"}, "barrier for holes": {"bar": "missed, with an error in a change of 0.25 eV, or 0.09 without one junction with scandium, where predicting no change has 0.17 and the bar is half of that", "least_change_taken_as_resolved": "0.35 eV"}}, "failed": {"barrier for holes, counting one junction with scandium, which was then left out of the family": "an error in a change of 0.25 eV, against a bar of 0.09 and 0.17 for predicting no change"}}, "limits": "The atoms are at rest and the interfaces abrupt. Each layer is taken as coherent and uniform, whether or not it could be grown so. This method's gaps are mostly too small, by up to about 0.3 eV in cubic III–V compounds, 0.5 in cubic II–VI ones and 0.9 in ZnO, so it can close a narrow gap that is really open. On this polar face the layers' polarisation gives them fields. The barriers are the steps at the interfaces, without those. In the first layer, the small cell lines indium up in a chain, which tends to lift and split its top valence levels. That is why the edges are from larger cells. The splitting and the structures that are shown, the superlattice's too, have the chain, and aren't the random alloy's. The random cells' standard errors are only from the scatter between them, and their edges aren't known to have converged with their size. In the first layer, the highest level of some random cells is a tail state with little of Γ's weight, and their band itself lies lower. The alloy of the second layer has only its small cell. An alloy's small cell can split its top valence bands without any strain, which lifts its valence edge. The small cell also mixes the valleys, so the conduction edge can lie 0.3 eV or more above the cell's lowest level, and is then uncertain by about 0.1. The line-up is the mean over two cuts of the alloy's cell, of which the first is shown. The check against measurements was made without the larger cells or the tighter solver, so it doesn't test those steps.", "definition": "A barrier is the step in energy that a carrier meets in passing from the first layer into the second, as the mean of the superlattice's two interfaces. For electrons it is the second layer's conduction edge less the first's, and for holes the first layer's valence edge less the second's.", "barriers_eV": {"HSE06": {"electrons": -0.507, "holes": -0.362}, "HSE06 with spin–orbit coupling": {"electrons": -0.507, "holes": -0.369}}, "alignment_as_calculated": "of type I, with both carriers in the second layer", "fields_along_0001_in_the_superlattices_layers_MV_per_cm": [3.5, -2.7], "first_layer": {"material": "In0.1875Al0.8125N", "cell": "one special quasirandom structure of 32 atoms, and 6 random cells of 256 for its edges", "unstrained_a_by_Vegards_law_A": 3.184, "mean_strain_in_plane_percent": 1.38, "strain_along_growth_axis_percent": -0.49, "mean_tensile_stress_in_plane_GPa": 6.1, "mean_bond_lengths_A": {"Al–N": 1.921, "In–N": 2.114}, "band_gap_eV": {"HSE06": 3.762, "HSE06 with spin–orbit coupling": 3.766}, "standard_errors_of_the_random_cells_mean_eV": {"valence_edge": 0.016, "conduction_edge": 0.004, "gap": 0.017}, "small_cells_HSE06_valleys_above_its_own_conduction_edge_eV": {"Γ": [0.0], "U": [1.77, 1.82, 1.77], "K": [2.34], "M": [2.49, 2.54, 2.49]}, "small_cells_r2SCAN_splitting_of_top_two_valence_bands_by_strain_and_its_low_symmetry_eV": 0.206, "small_cells_own_highest_level_above_the_valence_edge_eV": 0.129, "structure_before_relaxing": {"cell_A": [[6.456, 0.0, 0.0], [-3.228, 5.591, 0.0], [0.0, 0.0, 10.136]], "symbols": ["In", "N", "Al", "N", "Al", "N", "Al", "N", "Al", "N", "Al", "N", "Al", "N", "Al", "N", "In", "N", "Al", "N", "Al", "N", "Al", "N", "Al", "N", "In", "N", "Al", "N", "Al", "N"], "positions_A": [[0.0, 1.864, 1.267], [0.0, 1.864, 3.168], [1.614, 0.932, 3.801], [1.614, 0.932, 0.634], [0.0, 1.864, 6.335], [0.0, 1.864, 8.236], [1.614, 0.932, 8.869], [1.614, 0.932, 5.702], [-1.614, 4.659, 1.267], [-1.614, 4.659, 3.168], [0.0, 3.727, 3.801], [0.0, 3.727, 0.634], [-1.614, 4.659, 6.335], [-1.614, 4.659, 8.236], [0.0, 3.727, 8.869], [0.0, 3.727, 5.702], [3.228, 1.864, 1.267], [3.228, 1.864, 3.168], [4.842, 0.932, 3.801], [4.842, 0.932, 0.634], [3.228, 1.864, 6.335], [3.228, 1.864, 8.236], [4.842, 0.932, 8.869], [4.842, 0.932, 5.702], [1.614, 4.659, 1.267], [1.614, 4.659, 3.168], [3.228, 3.727, 3.801], [3.228, 3.727, 0.634], [1.614, 4.659, 6.335], [1.614, 4.659, 8.236], [3.228, 3.727, 8.869], [3.228, 3.727, 5.702]]}, "structure_after_relaxing": {"cell_A": [[6.456, 0.0, 0.0], [-3.228, 5.591, 0.0], [0.0, 0.0, 10.17]], "symbols": ["In", "N", "Al", "N", "Al", "N", "Al", "N", "Al", "N", "Al", "N", "Al", "N", "Al", "N", "In", "N", "Al", "N", "Al", "N", "Al", "N", "Al", "N", "In", "N", "Al", "N", "Al", "N"], "positions_A": [[-0.0, 1.863, 1.269], [-0.0, 1.862, 3.434], [1.628, 0.906, 3.894], [1.597, 0.786, 0.475], [-0.0, 1.869, 6.324], [-0.0, 1.878, 8.243], [1.606, 0.914, 8.788], [1.616, 0.909, 5.807], [-1.593, 4.68, 1.185], [-1.481, 4.748, 3.12], [0.0, 3.769, 3.828], [0.0, 3.86, 0.563], [-1.601, 4.652, 6.39], [-1.603, 4.647, 8.266], [0.0, 3.741, 8.834], [-0.0, 3.747, 5.752], [3.228, 1.843, 1.214], [3.228, 1.714, 3.359], [4.828, 0.906, 3.894], [4.859, 0.786, 0.475], [3.228, 1.849, 6.386], [3.228, 1.864, 8.291], [4.85, 0.914, 8.788], [4.84, 0.909, 5.807], [1.593, 4.68, 1.185], [1.481, 4.748, 3.12], [3.228, 3.767, 3.817], [3.228, 3.876, 0.599], [1.601, 4.652, 6.39], [1.603, 4.647, 8.266], [3.228, 3.75, 8.828], [3.228, 3.728, 5.954]]}}, "second_layer": {"material": "In0.0625Ga0.9375N", "cell": "one special quasirandom structure of 32 atoms", "unstrained_a_by_Vegards_law_A": 3.204, "mean_strain_in_plane_percent": 0.75, "strain_along_growth_axis_percent": -0.33, "mean_tensile_stress_in_plane_GPa": 3.1, "mean_bond_lengths_A": {"Ga–N": 1.959, "In–N": 2.103}, "band_gap_eV": {"HSE06": 2.893, "HSE06 with spin–orbit coupling": 2.89}, "HSE06_valleys_above_conduction_edge_eV": {"Γ": [0.0], "U": [2.37, 2.37, 2.37], "M": [3.24, 3.24, 3.24], "K": [3.45]}, "r2SCAN_splitting_of_top_two_valence_bands_by_strain_and_the_cells_low_symmetry_eV": 0.005, "structure_before_relaxing": {"cell_A": [[6.456, 0.0, 0.0], [-3.228, 5.591, 0.0], [0.0, 0.0, 10.381]], "symbols": ["In", "N", "Ga", "N", "Ga", "N", "Ga", "N", "Ga", "N", "Ga", "N", "Ga", "N", "Ga", "N", "Ga", "N", "Ga", "N", "Ga", "N", "Ga", "N", "Ga", "N", "Ga", "N", "Ga", "N", "Ga", "N"], "positions_A": [[0.0, 1.864, 1.298], [0.0, 1.864, 3.244], [1.614, 0.932, 3.893], [1.614, 0.932, 0.649], [0.0, 1.864, 6.488], [0.0, 1.864, 8.435], [1.614, 0.932, 9.084], [1.614, 0.932, 5.84], [-1.614, 4.659, 1.298], [-1.614, 4.659, 3.244], [0.0, 3.727, 3.893], [0.0, 3.727, 0.649], [-1.614, 4.659, 6.488], [-1.614, 4.659, 8.435], [0.0, 3.727, 9.084], [0.0, 3.727, 5.84], [3.228, 1.864, 1.298], [3.228, 1.864, 3.244], [4.842, 0.932, 3.893], [4.842, 0.932, 0.649], [3.228, 1.864, 6.488], [3.228, 1.864, 8.435], [4.842, 0.932, 9.084], [4.842, 0.932, 5.84], [1.614, 4.659, 1.298], [1.614, 4.659, 3.244], [3.228, 3.727, 3.893], [3.228, 3.727, 0.649], [1.614, 4.659, 6.488], [1.614, 4.659, 8.435], [3.228, 3.727, 9.084], [3.228, 3.727, 5.84]]}, "structure_after_relaxing": {"cell_A": [[6.456, 0.0, 0.0], [-3.228, 5.591, 0.0], [0.0, 0.0, 10.393]], "symbols": ["In", "N", "Ga", "N", "Ga", "N", "Ga", "N", "Ga", "N", "Ga", "N", "Ga", "N", "Ga", "N", "Ga", "N", "Ga", "N", "Ga", "N", "Ga", "N", "Ga", "N", "Ga", "N", "Ga", "N", "Ga", "N"], "positions_A": [[-0.0, 1.864, 1.296], [0.0, 1.864, 3.42], [1.628, 0.923, 3.928], [1.711, 0.876, 0.598], [0.0, 1.864, 6.487], [0.0, 1.864, 8.46], [1.631, 0.922, 9.051], [1.622, 0.927, 5.881], [-1.604, 4.665, 1.282], [-1.61, 4.661, 3.256], [-0.0, 3.744, 3.928], [0.0, 3.84, 0.598], [-1.621, 4.655, 6.488], [-1.625, 4.653, 8.437], [-0.0, 3.747, 9.051], [-0.0, 3.736, 5.881], [3.228, 1.852, 1.282], [3.228, 1.859, 3.256], [4.828, 0.923, 3.928], [4.745, 0.876, 0.598], [3.228, 1.872, 6.488], [3.228, 1.876, 8.437], [4.825, 0.922, 9.051], [4.834, 0.927, 5.881], [1.604, 4.665, 1.282], [1.61, 4.661, 3.256], [3.228, 3.727, 3.879], [3.228, 3.727, 0.666], [1.621, 4.655, 6.488], [1.625, 4.653, 8.437], [3.228, 3.727, 9.088], [3.228, 3.727, 5.84]]}}, "superlattice_before_relaxing": {"cell_A": [[6.456, 0.0, 0.0], [-3.228, 5.591, 0.0], [0.0, 0.0, 30.845]], "symbols": ["In", "N", "Al", "N", "Al", "N", "Al", "N", "Al", "N", "Al", "N", "Al", "N", "Al", "N", "In", "N", "Al", "N", "Al", "N", "Al", "N", "Al", "N", "In", "N", "Al", "N", "Al", "N", "In", "N", "Al", "N", "Al", "N", "Al", "N", "In", "N", "Al", "N", "Al", "N", "In", "N", "In", "N", "Ga", "N", "Ga", "N", "Ga", "N", "Ga", "N", "Ga", "N", "Ga", "N", "Ga", "N", "Ga", "N", "Ga", "N", "Ga", "N", "Ga", "N", "Ga", "N", "Ga", "N", "Ga", "N", "Ga", "N", "In", "N", "Ga", "N", "Ga", "N", "Ga", "N", "Ga", "N", "Ga", "N", "Ga", "N", "Ga", "N"], "positions_A": [[-0.0, 1.863, 1.269], [-0.0, 1.862, 3.434], [1.628, 0.906, 3.894], [1.597, 0.786, 0.475], [-0.0, 1.869, 6.324], [-0.0, 1.878, 8.243], [1.606, 0.914, 8.788], [1.616, 0.909, 5.807], [-1.593, 4.68, 1.185], [-1.481, 4.748, 3.12], [-0.0, 3.769, 3.828], [0.0, 3.86, 0.563], [-1.601, 4.652, 6.39], [-1.603, 4.647, 8.266], [-0.0, 3.741, 8.834], [-0.0, 3.747, 5.752], [3.228, 1.843, 1.214], [3.228, 1.714, 3.359], [4.828, 0.906, 3.894], [4.859, 0.786, 0.475], [3.228, 1.849, 6.386], [3.228, 1.864, 8.291], [4.85, 0.914, 8.788], [4.84, 0.909, 5.807], [1.593, 4.68, 1.185], [1.481, 4.748, 3.12], [3.228, 3.767, 3.817], [3.228, 3.876, 0.599], [1.601, 4.652, 6.39], [1.603, 4.647, 8.266], [3.228, 3.75, 8.828], [3.228, 3.728, 5.954], [-0.0, 1.863, 11.439], [-0.0, 1.862, 13.604], [1.628, 0.906, 14.064], [1.597, 0.786, 10.645], [-1.593, 4.68, 11.355], [-1.481, 4.748, 13.29], [-0.0, 3.769, 13.998], [0.0, 3.86, 10.733], [3.228, 1.843, 11.384], [3.228, 1.714, 13.529], [4.828, 0.906, 14.064], [4.859, 0.786, 10.645], [1.593, 4.68, 11.355], [1.481, 4.748, 13.29], [3.228, 3.767, 13.987], [3.228, 3.876, 10.768], [0.0, 1.864, 16.551], [0.0, 1.864, 18.674], [1.628, 0.923, 19.183], [1.711, 0.876, 15.853], [0.0, 1.864, 21.742], [0.0, 1.864, 23.715], [1.631, 0.922, 24.306], [1.622, 0.927, 21.135], [-1.604, 4.665, 16.537], [-1.61, 4.661, 18.511], [-0.0, 3.744, 19.183], [0.0, 3.84, 15.853], [-1.621, 4.655, 21.743], [-1.625, 4.653, 23.692], [-0.0, 3.747, 24.306], [-0.0, 3.736, 21.135], [3.228, 1.852, 16.537], [3.228, 1.859, 18.511], [4.828, 0.923, 19.183], [4.745, 0.876, 15.853], [3.228, 1.872, 21.743], [3.228, 1.876, 23.692], [4.825, 0.922, 24.306], [4.834, 0.927, 21.135], [1.604, 4.665, 16.537], [1.61, 4.661, 18.511], [3.228, 3.727, 19.134], [3.228, 3.727, 15.92], [1.621, 4.655, 21.743], [1.625, 4.653, 23.692], [3.228, 3.727, 24.343], [3.228, 3.727, 21.095], [0.0, 1.864, 26.944], [0.0, 1.864, 29.068], [1.628, 0.923, 29.576], [1.711, 0.876, 26.246], [-1.604, 4.665, 26.93], [-1.61, 4.661, 28.904], [-0.0, 3.744, 29.576], [0.0, 3.84, 26.246], [3.228, 1.852, 26.93], [3.228, 1.859, 28.904], [4.828, 0.923, 29.576], [4.745, 0.876, 26.246], [1.604, 4.665, 26.93], [1.61, 4.661, 28.904], [3.228, 3.727, 29.527], [3.228, 3.727, 26.314]]}, "superlattice_after_relaxing": {"cell_A": [[6.456, 0.0, 0.0], [-3.228, 5.591, 0.0], [0.0, 0.0, 30.845]], "symbols": ["In", "N", "Al", "N", "Al", "N", "Al", "N", "Al", "N", "Al", "N", "Al", "N", "Al", "N", "In", "N", "Al", "N", "Al", "N", "Al", "N", "Al", "N", "In", "N", "Al", "N", "Al", "N", "In", "N", "Al", "N", "Al", "N", "Al", "N", "In", "N", "Al", "N", "Al", "N", "In", "N", "In", "N", "Ga", "N", "Ga", "N", "Ga", "N", "Ga", "N", "Ga", "N", "Ga", "N", "Ga", "N", "Ga", "N", "Ga", "N", "Ga", "N", "Ga", "N", "Ga", "N", "Ga", "N", "Ga", "N", "Ga", "N", "In", "N", "Ga", "N", "Ga", "N", "Ga", "N", "Ga", "N", "Ga", "N", "Ga", "N", "Ga", "N"], "positions_A": [[0.0, 1.859, 1.281], [-0.0, 1.859, 3.448], [1.624, 0.906, 3.923], [1.615, 0.772, 0.545], [-0.0, 1.869, 6.338], [-0.0, 1.88, 8.238], [1.605, 0.915, 8.781], [1.614, 0.908, 5.819], [-1.591, 4.675, 1.251], [-1.481, 4.744, 3.16], [-0.0, 3.762, 3.86], [-0.0, 3.874, 0.632], [-1.6, 4.652, 6.4], [-1.6, 4.649, 8.26], [-0.0, 3.742, 8.828], [-0.0, 3.744, 5.765], [3.228, 1.85, 1.271], [3.228, 1.712, 3.397], [4.832, 0.906, 3.923], [4.841, 0.772, 0.545], [3.228, 1.847, 6.395], [3.228, 1.864, 8.284], [4.851, 0.915, 8.781], [4.841, 0.908, 5.819], [1.591, 4.675, 1.251], [1.481, 4.744, 3.16], [3.228, 3.764, 3.852], [3.228, 3.882, 0.662], [1.6, 4.652, 6.4], [1.6, 4.649, 8.26], [3.228, 3.753, 8.813], [3.228, 3.727, 5.97], [0.0, 1.866, 11.422], [0.0, 1.866, 13.581], [1.646, 0.896, 13.997], [1.595, 0.79, 10.625], [-1.598, 4.68, 11.322], [-1.492, 4.741, 13.236], [-0.0, 3.792, 13.94], [-0.0, 3.861, 10.711], [3.228, 1.856, 11.342], [3.228, 1.731, 13.463], [4.81, 0.896, 13.997], [4.861, 0.79, 10.625], [1.598, 4.68, 11.322], [1.492, 4.741, 13.236], [3.228, 3.769, 13.986], [3.228, 3.883, 10.728], [0.0, 1.875, 16.534], [0.0, 1.861, 18.674], [1.623, 0.924, 19.205], [1.709, 0.852, 15.877], [0.0, 1.86, 21.755], [0.0, 1.862, 23.721], [1.633, 0.923, 24.29], [1.617, 0.928, 21.152], [-1.585, 4.667, 16.613], [-1.599, 4.659, 18.569], [0.0, 3.73, 19.213], [-0.0, 3.862, 15.837], [-1.623, 4.654, 21.736], [-1.625, 4.655, 23.682], [0.0, 3.748, 24.279], [0.0, 3.728, 21.158], [3.228, 1.821, 16.584], [3.228, 1.843, 18.553], [4.833, 0.924, 19.205], [4.747, 0.852, 15.877], [3.228, 1.87, 21.736], [3.228, 1.874, 23.681], [4.823, 0.923, 24.29], [4.839, 0.928, 21.152], [1.585, 4.667, 16.613], [1.599, 4.659, 18.569], [3.228, 3.719, 19.142], [3.228, 3.726, 16.124], [1.623, 4.654, 21.736], [1.625, 4.655, 23.682], [3.228, 3.726, 24.31], [3.228, 3.724, 21.103], [0.0, 1.873, 26.903], [0.0, 1.884, 29.031], [1.625, 0.909, 29.482], [1.714, 0.881, 26.231], [-1.607, 4.66, 26.876], [-1.615, 4.652, 28.836], [-0.0, 3.77, 29.52], [0.0, 3.843, 26.211], [3.228, 1.866, 26.902], [3.228, 1.884, 28.882], [4.832, 0.909, 29.482], [4.742, 0.881, 26.231], [1.607, 4.66, 26.876], [1.615, 4.652, 28.836], [3.228, 3.76, 29.504], [3.228, 3.727, 26.273]]}, "run_times": ["r²SCAN+rVV10 relaxation of the 32-atom cell in our DFT code (32 atoms): 16 s on 16 vCPUs (Intel Xeon).", "HSE06 levels of the 32-atom cell in our DFT code (32 atoms): 43 s on 16 vCPUs (Intel Xeon).", "r²SCAN+rVV10 relaxation of a random cell of 256 atoms in our DFT code, 6 runs (256 atoms): 147 to 444 s each on 32 vCPUs (AMD EPYC, Intel Xeon).", "HSE06 levels of a random cell of 256 atoms in our DFT code, 6 runs (256 atoms): 80 to 287 s each on 32 vCPUs (AMD EPYC, Intel Xeon)."]}